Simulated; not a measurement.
{"material": "amorphous Al₀.₈In₀.₂O₁.₅ on GaN", "family": "amorphous insulators on GaN and silicon carbide", "design": {"channel": "GaN", "host": "Al", "guest": "In", "share": 0.2, "nitrogen": 0}, "what": "one periodic stack of amorphous Al₀.₈In₀.₂O₁.₅ and GaN(0001), with two interfaces", "formula": "Al40Ga120In10H18N120O84", "method": "Quenched from the melt with the learned potential PET-MAD, and partly relaxed in r²SCAN with the channel's inner planes held. The barriers use this stack's line-up, HSE06 edges for the channel, and dielectric-dependent PBE0 edges for the vibrating glass. The channel is two mirrored halves, whose backs are capped with hydrogen and face each other across a gap.", "check_against_measurements": {"summary": "Barriers for holes were compared with 18 photoemission values from three groups, mostly of simple oxides on GaN. A change of insulator within one group's values was 0.63 eV off, against 1.03 eV for predicting no change, but among the metal oxides alone it was hardly better than predicting no change. Barriers for electrons failed the same check (1.6 eV off, no better than no change), and oxynitrides, the interface's own dipole and the other properties are unchecked.", "properties": {"barrier for holes": {"bar": "missed, with an error in a change of 0.63 eV, where 0.5 was allowed and predicting no change gives 1.03", "least_change_taken_as_resolved": "0.65 eV"}}, "failed": {"barrier for electrons": "an error in a change of 1.63 eV, against a bar of 0.50 and 1.60 for predicting no change"}}, "known_limit": "Against 12 measured cases on GaN and SiC, ten of this method's conduction edges were within about 0.8 eV, as often high as low. MgO's was about 3 eV too low, and that of an oxide of Al and Ti 1.5 eV too high. So a change in the barrier for electrons between insulators was no better than predicting none.", "caveats": ["By our own rule, a cell is partly crystallised if its cations' strongest Bragg peak is over half a perfect crystal's. Glassy ones have 0.15 to 0.4 of it, and some lie between.", "The hybrid's gaps of these glasses can miss those of real films by about 2 eV either way. Silica's is 9.9 eV against a measured 8.9 (Afanas'ev and Stesmans, 2000), and MgO's barriers on GaN are 2.3 eV for holes and 0.1 for electrons, against a measured 1.2 and 2.8 (Supardan and colleagues, 2019)."], "against_photoemission": "This very pair wasn't compared. In the check's Al₂O₃ on GaN, the insulator's conduction edge over the channel's valence edge is 0.13 eV above the median of 3 series of measurements (whose values span 0.8 eV), and the barrier for holes is within 0.1 eV of the median of 2 series of measurements (whose values span 0.8 eV). This design may miss by another amount.", "quench_ps": 13.8, "partly_crystallised": false, "strongest_bragg_peak_of_the_cations": 0.257, "barriers_ev": {"electrons": 0.941, "holes": 1.479}, "r2scan_gap_at_one_k_point_ev": 2.283, "largest_force_left_ev_angstrom": 0.125, "structure_from_learned_potential": {"lattice_angstrom": [[9.567, 5.524, 0.0], [-9.567, 5.524, 0.0], [0.0, 0.0, 45.679]], "sites_fractional": [["Ga", 0.0071, 0.5016, 0.6153], ["Ga", 0.1773, 0.8396, 0.6132], ["Ga", 0.9975, 0.9972, 0.6115], ["Ga", 0.1688, 0.336, 0.6129], ["Ga", 0.3417, 0.6646, 0.6174], ["Ga", 0.3305, 0.165, 0.6137], ["Ga", 0.5054, 0.4965, 0.6169], ["Ga", 0.6634, 0.8262, 0.6127], ["Ga", 0.5009, 0.0021, 0.6151], ["Ga", 0.6718, 0.3309, 0.611], ["Ga", 0.8377, 0.6668, 0.614], ["Ga", 0.829, 0.1607, 0.6127], ["N", 0.1757, 0.668, 0.6009], ["N", 0.3382, 0.0045, 0.5994], ["N", 0.1654, 0.1664, 0.5995], ["N", 0.3403, 0.4992, 0.6007], ["N", 0.4994, 0.8341, 0.6012], ["N", 0.5004, 0.3303, 0.6008], ["N", 0.6685, 0.6613, 0.6002], ["N", 0.83, 0.9948, 0.5988], ["N", 0.6659, 0.1624, 0.5984], ["N", 0.84, 0.5013, 0.6], ["N", 0.005, 0.8338, 0.5998], ["N", 0.9978, 0.3314, 0.6009], ["Ga", 0.1685, 0.6667, 0.5581], ["Ga", 0.3343, 0.0007, 0.5571], ["Ga", 0.1668, 0.1669, 0.557], ["Ga", 0.3352, 0.5008, 0.558], ["Ga", 0.499, 0.8333, 0.558], ["Ga", 0.4995, 0.3335, 0.5577], ["Ga", 0.6666, 0.6652, 0.5575], ["Ga", 0.8325, 0.9993, 0.5567], ["Ga", 0.666, 0.1653, 0.5566], ["Ga", 0.8352, 0.5008, 0.5573], ["Ga", 0.0007, 0.8331, 0.5571], ["Ga", 0.9995, 0.3334, 0.5576], ["N", 0.0, 0.5, 0.5434], ["N", 0.1667, 0.8333, 0.5434], ["N", 0.0, 0.0, 0.5434], ["N", 0.1667, 0.3333, 0.5434], ["N", 0.3333, 0.6667, 0.5434], ["N", 0.3333, 0.1667, 0.5434], ["N", 0.5, 0.5, 0.5434], ["N", 0.6667, 0.8333, 0.5434], ["N", 0.5, 0.0, 0.5434], ["N", 0.6667, 0.3333, 0.5434], ["N", 0.8333, 0.6667, 0.5434], ["N", 0.8333, 0.1667, 0.5434], ["Ga", 0.0, 0.5, 0.5005], ["Ga", 0.1667, 0.8333, 0.5005], ["Ga", 0.0, 0.0, 0.5005], ["Ga", 0.1667, 0.3333, 0.5005], ["Ga", 0.3333, 0.6667, 0.5005], ["Ga", 0.3333, 0.1667, 0.5005], ["Ga", 0.5, 0.5, 0.5005], ["Ga", 0.6667, 0.8333, 0.5005], ["Ga", 0.5, 0.0, 0.5005], ["Ga", 0.6667, 0.3333, 0.5005], ["Ga", 0.8333, 0.6667, 0.5005], ["Ga", 0.8333, 0.1667, 0.5005], ["N", 0.1667, 0.6667, 0.4865], ["N", 0.3333, 1.0, 0.4865], ["N", 0.1667, 0.1667, 0.4865], ["N", 0.3333, 0.5, 0.4865], ["N", 0.5, 0.8333, 0.4865], ["N", 0.5, 0.3333, 0.4865], ["N", 0.6667, 0.6667, 0.4865], ["N", 0.8333, 1.0, 0.4865], ["N", 0.6667, 0.1667, 0.4865], ["N", 0.8333, 0.5, 0.4865], ["N", 0.0, 0.8333, 0.4865], ["N", 1.0, 0.3333, 0.4865], ["Ga", 0.1667, 0.6667, 0.4437], ["Ga", 0.3333, 1.0, 0.4437], ["Ga", 0.1667, 0.1667, 0.4437], ["Ga", 0.3333, 0.5, 0.4437], ["Ga", 0.5, 0.8333, 0.4437], ["Ga", 0.5, 0.3333, 0.4437], ["Ga", 0.6667, 0.6667, 0.4437], ["Ga", 0.8333, 1.0, 0.4437], ["Ga", 0.6667, 0.1667, 0.4437], ["Ga", 0.8333, 0.5, 0.4437], ["Ga", 0.0, 0.8333, 0.4437], ["Ga", 1.0, 0.3333, 0.4437], ["N", 0.0, 0.5, 0.4297], ["N", 0.1667, 0.8333, 0.4297], ["N", 0.0, 0.0, 0.4297], ["N", 0.1667, 0.3333, 0.4297], ["N", 0.3333, 0.6667, 0.4297], ["N", 0.3333, 0.1667, 0.4297], ["N", 0.5, 0.5, 0.4297], ["N", 0.6667, 0.8333, 0.4297], ["N", 0.5, 0.0, 0.4297], ["N", 0.6667, 0.3333, 0.4297], ["N", 0.8333, 0.6667, 0.4297], ["N", 0.8333, 0.1667, 0.4297], ["Ga", 0.0, 0.5, 0.3868], ["Ga", 0.1667, 0.8333, 0.3868], ["Ga", 0.0, 0.0, 0.3868], ["Ga", 0.1667, 0.3333, 0.3868], ["Ga", 0.3333, 0.6667, 0.3868], ["Ga", 0.3333, 0.1667, 0.3868], ["Ga", 0.5, 0.5, 0.3868], ["Ga", 0.6667, 0.8333, 0.3868], ["Ga", 0.5, 0.0, 0.3868], ["Ga", 0.6667, 0.3333, 0.3868], ["Ga", 0.8333, 0.6667, 0.3868], ["Ga", 0.8333, 0.1667, 0.3868], ["N", 0.1667, 0.6667, 0.3728], ["N", 0.3333, 1.0, 0.3728], ["N", 0.1667, 0.1667, 0.3728], ["N", 0.3333, 0.5, 0.3728], ["N", 0.5, 0.8333, 0.3728], ["N", 0.5, 0.3333, 0.3728], ["N", 0.6667, 0.6667, 0.3728], ["N", 0.8333, 1.0, 0.3728], ["N", 0.6667, 0.1667, 0.3728], ["N", 0.8333, 0.5, 0.3728], ["N", 0.0, 0.8333, 0.3728], ["N", 1.0, 0.3333, 0.3728], ["H", 0.3333, 1.0, 0.3505], ["H", 0.1667, 0.1667, 0.3505], ["H", 0.3333, 0.5, 0.3505], ["H", 0.5, 0.8333, 0.3505], ["H", 0.6667, 0.6667, 0.3505], ["H", 0.6667, 0.1667, 0.3505], ["H", 0.8333, 0.5, 0.3505], ["H", 0.0, 0.8333, 0.3505], ["H", 1.0, 0.3333, 0.3505], ["Ga", 0.0035, 0.5042, 0.0014], ["Ga", 0.1708, 0.8351, 0.0], ["Ga", 0.997, 0.001, 0.9985], ["Ga", 0.1689, 0.3328, 0.0031], ["Ga", 0.3311, 0.6628, 0.0013], ["Ga", 0.334, 0.1604, 0.9997], ["Ga", 0.4991, 0.4987, 0.0011], ["Ga", 0.661, 0.8272, 0.9983], ["Ga", 0.502, 0.9949, 0.0], ["Ga", 0.6692, 0.3334, 0.0014], ["Ga", 0.832, 0.6677, 0.9985], ["Ga", 0.8372, 0.1708, 0.9982], ["N", 0.1676, 0.6683, 0.0149], ["N", 0.3366, 0.9978, 0.0147], ["N", 0.1668, 0.1614, 0.0138], ["N", 0.3354, 0.5, 0.0157], ["N", 0.498, 0.8283, 0.0146], ["N", 0.4995, 0.3308, 0.0135], ["N", 0.6661, 0.665, 0.0142], ["N", 0.8286, 0.999, 0.0124], ["N", 0.6685, 0.1649, 0.0134], ["N", 0.8347, 0.5031, 0.0141], ["N", 0.0016, 0.835, 0.0125], ["N", 0.001, 0.3351, 0.0147], ["Ga", 0.167, 0.6672, 0.0572], ["Ga", 0.3339, 0.9995, 0.0569], ["Ga", 0.1666, 0.1649, 0.0567], ["Ga", 0.3341, 0.5006, 0.0577], ["Ga", 0.5002, 0.8327, 0.0568], ["Ga", 0.4996, 0.3329, 0.0567], ["Ga", 0.6669, 0.667, 0.0566], ["Ga", 0.8323, 0.9998, 0.0558], ["Ga", 0.6671, 0.1659, 0.0565], ["Ga", 0.8337, 0.5013, 0.0568], ["Ga", 0.0003, 0.8336, 0.0559], ["Ga", 0.9995, 0.3333, 0.0571], ["N", 0.0, 0.5, 0.0709], ["N", 0.1667, 0.8333, 0.0709], ["N", 0.0, 0.0, 0.0709], ["N", 0.1667, 0.3333, 0.0709], ["N", 0.3333, 0.6667, 0.0709], ["N", 0.3333, 0.1667, 0.0709], ["N", 0.5, 0.5, 0.0709], ["N", 0.6667, 0.8333, 0.0709], ["N", 0.5, 0.0, 0.0709], ["N", 0.6667, 0.3333, 0.0709], ["N", 0.8333, 0.6667, 0.0709], ["N", 0.8333, 0.1667, 0.0709], ["Ga", 0.0, 0.5, 0.1137], ["Ga", 0.1667, 0.8333, 0.1137], ["Ga", 0.0, 0.0, 0.1137], ["Ga", 0.1667, 0.3333, 0.1137], ["Ga", 0.3333, 0.6667, 0.1137], ["Ga", 0.3333, 0.1667, 0.1137], ["Ga", 0.5, 0.5, 0.1137], ["Ga", 0.6667, 0.8333, 0.1137], ["Ga", 0.5, 0.0, 0.1137], ["Ga", 0.6667, 0.3333, 0.1137], ["Ga", 0.8333, 0.6667, 0.1137], ["Ga", 0.8333, 0.1667, 0.1137], ["N", 0.1667, 0.6667, 0.1277], ["N", 0.3333, 1.0, 0.1277], ["N", 0.1667, 0.1667, 0.1277], ["N", 0.3333, 0.5, 0.1277], ["N", 0.5, 0.8333, 0.1277], ["N", 0.5, 0.3333, 0.1277], ["N", 0.6667, 0.6667, 0.1277], ["N", 0.8333, 1.0, 0.1277], ["N", 0.6667, 0.1667, 0.1277], ["N", 0.8333, 0.5, 0.1277], ["N", 0.0, 0.8333, 0.1277], ["N", 1.0, 0.3333, 0.1277], ["Ga", 0.1667, 0.6667, 0.1706], ["Ga", 0.3333, 1.0, 0.1706], ["Ga", 0.1667, 0.1667, 0.1706], ["Ga", 0.3333, 0.5, 0.1706], ["Ga", 0.5, 0.8333, 0.1706], ["Ga", 0.5, 0.3333, 0.1706], ["Ga", 0.6667, 0.6667, 0.1706], ["Ga", 0.8333, 1.0, 0.1706], ["Ga", 0.6667, 0.1667, 0.1706], ["Ga", 0.8333, 0.5, 0.1706], ["Ga", 0.0, 0.8333, 0.1706], ["Ga", 1.0, 0.3333, 0.1706], ["N", 0.0, 0.5, 0.1846], ["N", 0.1667, 0.8333, 0.1846], ["N", 0.0, 0.0, 0.1846], ["N", 0.1667, 0.3333, 0.1846], ["N", 0.3333, 0.6667, 0.1846], ["N", 0.3333, 0.1667, 0.1846], ["N", 0.5, 0.5, 0.1846], ["N", 0.6667, 0.8333, 0.1846], ["N", 0.5, 0.0, 0.1846], ["N", 0.6667, 0.3333, 0.1846], ["N", 0.8333, 0.6667, 0.1846], ["N", 0.8333, 0.1667, 0.1846], ["Ga", 0.0, 0.5, 0.2274], ["Ga", 0.1667, 0.8333, 0.2274], ["Ga", 0.0, 0.0, 0.2274], ["Ga", 0.1667, 0.3333, 0.2274], ["Ga", 0.3333, 0.6667, 0.2274], ["Ga", 0.3333, 0.1667, 0.2274], ["Ga", 0.5, 0.5, 0.2274], ["Ga", 0.6667, 0.8333, 0.2274], ["Ga", 0.5, 0.0, 0.2274], ["Ga", 0.6667, 0.3333, 0.2274], ["Ga", 0.8333, 0.6667, 0.2274], ["Ga", 0.8333, 0.1667, 0.2274], ["N", 0.1667, 0.6667, 0.2414], ["N", 0.3333, 1.0, 0.2414], ["N", 0.1667, 0.1667, 0.2414], ["N", 0.3333, 0.5, 0.2414], ["N", 0.5, 0.8333, 0.2414], ["N", 0.5, 0.3333, 0.2414], ["N", 0.6667, 0.6667, 0.2414], ["N", 0.8333, 1.0, 0.2414], ["N", 0.6667, 0.1667, 0.2414], ["N", 0.8333, 0.5, 0.2414], ["N", 0.0, 0.8333, 0.2414], ["N", 1.0, 0.3333, 0.2414], ["H", 0.3333, 1.0, 0.2638], ["H", 0.1667, 0.1667, 0.2638], ["H", 0.3333, 0.5, 0.2638], ["H", 0.5, 0.8333, 0.2638], ["H", 0.6667, 0.6667, 0.2638], ["H", 0.6667, 0.1667, 0.2638], ["H", 0.8333, 0.5, 0.2638], ["H", 0.0, 0.8333, 0.2638], ["H", 1.0, 0.3333, 0.2638], ["O", 0.4628, 0.6459, 0.9183], ["O", 0.917, 0.1495, 0.8967], ["O", 0.6587, 0.9777, 0.9119], ["O", 0.3515, 0.8309, 0.9181], ["O", 0.4965, 0.0352, 0.6553], ["O", 0.1284, 0.8076, 0.7529], ["O", 0.2172, 0.7402, 0.8038], ["Al", 0.0521, 0.6941, 0.665], ["Al", 0.5734, 0.9775, 0.8455], ["O", 0.546, 0.7961, 0.7058], ["Al", 0.1137, 0.9297, 0.8793], ["O", 0.8294, 0.343, 0.9084], ["Al", 0.627, 0.6512, 0.9358], ["O", 0.5303, 0.3211, 0.8618], ["O", 0.1217, 0.0869, 0.76], ["O", 0.2895, 0.1441, 0.6544], ["Al", 0.1875, 0.1203, 0.7245], ["O", 0.5303, 0.9342, 0.8078], ["O", 0.2771, 0.0875, 0.8701], ["Al", 0.3647, 0.9851, 0.9403], ["Al", 0.1479, 0.5923, 0.8268], ["Al", 0.8452, 0.6012, 0.8258], ["Al", 0.6653, 0.1689, 0.6719], ["Al", 0.8083, 0.9759, 0.6656], ["O", 0.6741, 0.814, 0.6528], ["In", 0.2041, 0.5022, 0.6836], ["O", 0.5307, 0.5711, 0.8597], ["In", 0.0773, 0.3696, 0.7644], ["O", 0.3973, 0.2901, 0.8053], ["O", 0.3918, 0.5101, 0.7037], ["O", 0.5501, 0.4971, 0.6571], ["O", 0.243, 0.7229, 0.7059], ["O", 0.7446, 0.48, 0.6969], ["O", 0.1988, 0.8514, 0.6539], ["Al", 0.5538, 0.3082, 0.8232], ["Al", 0.2763, 0.1413, 0.7809], ["Al", 0.9222, 0.8491, 0.9374], ["Al", 0.6206, 0.4926, 0.8762], ["Al", 0.2688, 0.7682, 0.882], ["O", 0.1986, 0.044, 0.814], ["O", 0.792, 0.5597, 0.8645], ["O", 0.8156, 0.6967, 0.9593], ["In", 0.3447, 0.9527, 0.8086], ["O", 0.9636, 0.7539, 0.8017], ["O", 0.6443, 0.3059, 0.749], ["Al", 0.9491, 0.7541, 0.7629], ["Al", 0.3294, 0.4956, 0.9433], ["O", 0.2618, 0.3387, 0.8446], ["Al", 0.9259, 0.0162, 0.7669], ["O", 0.6141, 0.788, 0.9593], ["O", 0.2379, 0.3802, 0.9129], ["O", 0.7734, 0.2176, 0.7038], ["O", 0.6729, 0.8834, 0.7592], ["Al", 0.4826, 0.164, 0.7344], ["Al", 0.6135, 0.7151, 0.8358], ["Al", 0.3604, 0.0468, 0.6771], ["O", 0.8336, 0.5824, 0.7519], ["O", 0.9726, 0.5392, 0.835], ["O", 0.9745, 0.0086, 0.958], ["O", 0.3833, 0.076, 0.7685], ["In", 0.3272, 0.4992, 0.8772], ["O", 0.0027, 0.5263, 0.96], ["O", 0.4675, 0.1235, 0.9116], ["O", 0.4982, 0.6728, 0.8058], ["Al", 0.466, 0.1185, 0.8715], ["O", 0.7696, 0.7232, 0.8286], ["Al", 0.67, 0.4622, 0.7662], ["O", 0.1278, 0.6108, 0.9073], ["O", 0.6969, 0.4523, 0.806], ["O", 0.4842, 0.493, 0.9599], ["Al", 0.4177, 0.8247, 0.7199], ["O", 0.8869, 0.6796, 0.6531], ["Al", 0.5321, 0.6593, 0.68], ["O", 0.1926, 0.3407, 0.9639], ["O", 0.1237, 0.782, 0.8692], ["Al", 0.1422, 0.1659, 0.6657], ["Al", 0.9199, 0.1858, 0.7129], ["Al", 0.9361, 0.8824, 0.8223], ["O", 0.8734, 0.2266, 0.9584], ["O", 0.6088, 0.4937, 0.914], ["O", 0.6944, 0.3472, 0.9609], ["O", 0.3647, 0.2467, 0.7328], ["O", 0.886, 0.8599, 0.7464], ["O", 0.261, 0.6293, 0.858], ["Al", 0.528, 0.8162, 0.7817], ["Al", 0.191, 0.6957, 0.7664], ["O", 0.0688, 0.9121, 0.9156], ["In", 0.5152, 0.3061, 0.9363], ["O", 0.3794, 0.6396, 0.6561], ["O", 0.7773, 0.1115, 0.6521], ["O", 0.774, 0.7833, 0.9133], ["O", 0.2094, 0.9981, 0.7031], ["Al", 0.1737, 0.6711, 0.9435], ["O", 0.9805, 0.9392, 0.8593], ["O", 0.4281, 0.9898, 0.7155], ["O", 0.4047, 0.9227, 0.8619], ["O", 0.7043, 0.7062, 0.7005], ["O", 0.6584, 0.1348, 0.8669], ["O", 0.1664, 0.3269, 0.6531], ["O", 0.0446, 0.5328, 0.7575], ["O", 0.5113, 0.2156, 0.6923], ["O", 0.4973, 0.9674, 0.9601], ["Al", 0.2708, 0.1857, 0.8404], ["O", 0.9149, 0.0037, 0.8037], ["O", 0.2013, 0.8329, 0.9598], ["O", 0.0007, 0.7157, 0.7007], ["O", 0.1626, 0.4692, 0.8052], ["O", 0.3603, 0.1358, 0.9602], ["O", 0.9814, 0.0228, 0.6518], ["O", 0.4913, 0.1325, 0.8294], ["Al", 0.522, 0.8464, 0.9337], ["In", 0.8567, 0.4217, 0.7263], ["Al", 0.1686, 0.8296, 0.7157], ["Al", 0.7543, 0.1557, 0.8993], ["Al", 0.6014, 0.3822, 0.6744], ["In", 0.0418, 0.2071, 0.9344], ["O", 0.9283, 0.1683, 0.7519], ["O", 0.0988, 0.1774, 0.7022], ["Al", 0.4036, 0.4287, 0.736], ["In", 0.9551, 0.5427, 0.8816], ["O", 0.3759, 0.7644, 0.7577], ["O", 0.6534, 0.8745, 0.8524], ["In", 0.8102, 0.9371, 0.8843], ["O", 0.5472, 0.509, 0.7587], ["O", 0.2704, 0.3914, 0.7616], ["O", 0.8239, 0.0003, 0.7033], ["O", 0.0529, 0.5407, 0.6553], ["Al", 0.7168, 0.8404, 0.7253], ["Al", 0.854, 0.3702, 0.9464], ["O", 0.6856, 0.3179, 0.6506], ["Al", 0.8241, 0.658, 0.6907], ["O", 0.0343, 0.3786, 0.7125], ["O", 0.2905, 0.6231, 0.9611], ["In", 0.3493, 0.4604, 0.8042]]}, "structure_after_r2scan": {"lattice_angstrom": [[9.567, 5.524, 0.0], [-9.567, 5.524, 0.0], [0.0, 0.0, 45.679]], "sites_fractional": [["Ga", 0.0062, 0.502, 0.6153], ["Ga", 0.1758, 0.8392, 0.6134], ["Ga", 0.9967, 0.9978, 0.6117], ["Ga", 0.1689, 0.3369, 0.6131], ["Ga", 0.3407, 0.6652, 0.6174], ["Ga", 0.3294, 0.1651, 0.614], ["Ga", 0.5045, 0.4974, 0.6168], ["Ga", 0.6627, 0.8269, 0.6128], ["Ga", 0.5001, 0.0031, 0.6156], ["Ga", 0.671, 0.3319, 0.6115], ["Ga", 0.8365, 0.6671, 0.6136], ["Ga", 0.8288, 0.1617, 0.6128], ["N", 0.1747, 0.6682, 0.6009], ["N", 0.3373, 0.0045, 0.5997], ["N", 0.1649, 0.1669, 0.5995], ["N", 0.3398, 0.5002, 0.6007], ["N", 0.4988, 0.8352, 0.6014], ["N", 0.4996, 0.3308, 0.601], ["N", 0.6677, 0.6621, 0.6002], ["N", 0.8296, 0.9958, 0.5989], ["N", 0.6654, 0.1635, 0.5988], ["N", 0.8392, 0.5013, 0.6001], ["N", 0.0042, 0.8346, 0.5998], ["N", 0.9978, 0.3321, 0.6009], ["Ga", 0.1685, 0.6668, 0.5581], ["Ga", 0.3343, 0.0008, 0.5573], ["Ga", 0.1668, 0.167, 0.557], ["Ga", 0.3352, 0.5009, 0.558], ["Ga", 0.4988, 0.8335, 0.5582], ["Ga", 0.4993, 0.3335, 0.5578], ["Ga", 0.6665, 0.6653, 0.5575], ["Ga", 0.8325, 0.9994, 0.5567], ["Ga", 0.6658, 0.1654, 0.5568], ["Ga", 0.835, 0.5007, 0.5574], ["Ga", 0.0008, 0.8333, 0.5572], ["Ga", 0.9995, 0.3336, 0.5576], ["N", 0.0, 0.5, 0.5434], ["N", 0.1667, 0.8333, 0.5434], ["N", 0.0, 0.0, 0.5434], ["N", 0.1667, 0.3333, 0.5434], ["N", 0.3333, 0.6667, 0.5434], ["N", 0.3333, 0.1667, 0.5434], ["N", 0.5, 0.5, 0.5434], ["N", 0.6667, 0.8333, 0.5434], ["N", 0.5, 0.0, 0.5434], ["N", 0.6667, 0.3333, 0.5434], ["N", 0.8333, 0.6667, 0.5434], ["N", 0.8333, 0.1667, 0.5434], ["Ga", 0.0, 0.5, 0.5005], ["Ga", 0.1667, 0.8333, 0.5005], ["Ga", 0.0, 0.0, 0.5005], ["Ga", 0.1667, 0.3333, 0.5005], ["Ga", 0.3333, 0.6667, 0.5005], ["Ga", 0.3333, 0.1667, 0.5005], ["Ga", 0.5, 0.5, 0.5005], ["Ga", 0.6667, 0.8333, 0.5005], ["Ga", 0.5, 0.0, 0.5005], ["Ga", 0.6667, 0.3333, 0.5005], ["Ga", 0.8333, 0.6667, 0.5005], ["Ga", 0.8333, 0.1667, 0.5005], ["N", 0.1667, 0.6667, 0.4865], ["N", 0.3333, 1.0, 0.4865], ["N", 0.1667, 0.1667, 0.4865], ["N", 0.3333, 0.5, 0.4865], ["N", 0.5, 0.8333, 0.4865], ["N", 0.5, 0.3333, 0.4865], ["N", 0.6667, 0.6667, 0.4865], ["N", 0.8333, 1.0, 0.4865], ["N", 0.6667, 0.1667, 0.4865], ["N", 0.8333, 0.5, 0.4865], ["N", 0.0, 0.8333, 0.4865], ["N", 1.0, 0.3333, 0.4865], ["Ga", 0.1667, 0.6667, 0.4437], ["Ga", 0.3333, 1.0, 0.4437], ["Ga", 0.1667, 0.1667, 0.4437], ["Ga", 0.3333, 0.5, 0.4437], ["Ga", 0.5, 0.8333, 0.4437], ["Ga", 0.5, 0.3333, 0.4437], ["Ga", 0.6667, 0.6667, 0.4437], ["Ga", 0.8333, 1.0, 0.4437], ["Ga", 0.6667, 0.1667, 0.4437], ["Ga", 0.8333, 0.5, 0.4437], ["Ga", 0.0, 0.8333, 0.4437], ["Ga", 1.0, 0.3333, 0.4437], ["N", 0.0, 0.5, 0.4297], ["N", 0.1667, 0.8333, 0.4297], ["N", 0.0, 0.0, 0.4297], ["N", 0.1667, 0.3333, 0.4297], ["N", 0.3333, 0.6667, 0.4297], ["N", 0.3333, 0.1667, 0.4297], ["N", 0.5, 0.5, 0.4297], ["N", 0.6667, 0.8333, 0.4297], ["N", 0.5, 0.0, 0.4297], ["N", 0.6667, 0.3333, 0.4297], ["N", 0.8333, 0.6667, 0.4297], ["N", 0.8333, 0.1667, 0.4297], ["Ga", 0.0, 0.5, 0.3868], ["Ga", 0.1667, 0.8333, 0.3868], ["Ga", 0.0, 0.0, 0.3868], ["Ga", 0.1667, 0.3333, 0.3868], ["Ga", 0.3333, 0.6667, 0.3868], ["Ga", 0.3333, 0.1667, 0.3868], ["Ga", 0.5, 0.5, 0.3868], ["Ga", 0.6667, 0.8333, 0.3868], ["Ga", 0.5, 0.0, 0.3868], ["Ga", 0.6667, 0.3333, 0.3868], ["Ga", 0.8333, 0.6667, 0.3868], ["Ga", 0.8333, 0.1667, 0.3868], ["N", 0.1667, 0.6667, 0.3728], ["N", 0.3333, 1.0, 0.3728], ["N", 0.1667, 0.1667, 0.3728], ["N", 0.3333, 0.5, 0.3728], ["N", 0.5, 0.8333, 0.3728], ["N", 0.5, 0.3333, 0.3728], ["N", 0.6667, 0.6667, 0.3728], ["N", 0.8333, 1.0, 0.3728], ["N", 0.6667, 0.1667, 0.3728], ["N", 0.8333, 0.5, 0.3728], ["N", 0.0, 0.8333, 0.3728], ["N", 1.0, 0.3333, 0.3728], ["H", 0.3333, 1.0, 0.3505], ["H", 0.1667, 0.1667, 0.3505], ["H", 0.3333, 0.5, 0.3505], ["H", 0.5, 0.8333, 0.3505], ["H", 0.6667, 0.6667, 0.3505], ["H", 0.6667, 0.1667, 0.3505], ["H", 0.8333, 0.5, 0.3505], ["H", 0.0, 0.8333, 0.3505], ["H", 1.0, 0.3333, 0.3505], ["Ga", 0.0018, 0.5053, 0.0012], ["Ga", 0.1693, 0.8364, 0.0002], ["Ga", 0.996, 0.0028, 0.9986], ["Ga", 0.1676, 0.3345, 0.0031], ["Ga", 0.3295, 0.6643, 0.0014], ["Ga", 0.3326, 0.1618, 0.9998], ["Ga", 0.4977, 0.5009, 0.0012], ["Ga", 0.6599, 0.8292, 0.9984], ["Ga", 0.5005, 0.9963, 0.9999], ["Ga", 0.6674, 0.3349, 0.0012], ["Ga", 0.8307, 0.6696, 0.9986], ["Ga", 0.8361, 0.1724, 0.9984], ["N", 0.166, 0.6694, 0.015], ["N", 0.3355, 0.9992, 0.0148], ["N", 0.1658, 0.1633, 0.0139], ["N", 0.334, 0.5017, 0.0158], ["N", 0.4968, 0.8299, 0.0146], ["N", 0.4984, 0.3327, 0.0135], ["N", 0.6651, 0.6669, 0.0143], ["N", 0.8278, 0.0008, 0.0125], ["N", 0.6672, 0.1665, 0.0133], ["N", 0.8334, 0.5044, 0.014], ["N", 0.0005, 0.8367, 0.0125], ["N", 0.0002, 0.3368, 0.0148], ["Ga", 0.1668, 0.6672, 0.0572], ["Ga", 0.3339, 0.9997, 0.0569], ["Ga", 0.1665, 0.1652, 0.0567], ["Ga", 0.3339, 0.5008, 0.0577], ["Ga", 0.5, 0.8329, 0.0568], ["Ga", 0.4996, 0.3331, 0.0566], ["Ga", 0.6668, 0.6672, 0.0566], ["Ga", 0.8321, 1.0, 0.0558], ["Ga", 0.6669, 0.1661, 0.0564], ["Ga", 0.8335, 0.5014, 0.0567], ["Ga", 0.0, 0.8338, 0.0559], ["Ga", 0.9994, 0.3336, 0.0571], ["N", 0.0, 0.5, 0.0709], ["N", 0.1667, 0.8333, 0.0709], ["N", 0.0, 0.0, 0.0709], ["N", 0.1667, 0.3333, 0.0709], ["N", 0.3333, 0.6667, 0.0709], ["N", 0.3333, 0.1667, 0.0709], ["N", 0.5, 0.5, 0.0709], ["N", 0.6667, 0.8333, 0.0709], ["N", 0.5, 0.0, 0.0709], ["N", 0.6667, 0.3333, 0.0709], ["N", 0.8333, 0.6667, 0.0709], ["N", 0.8333, 0.1667, 0.0709], ["Ga", 0.0, 0.5, 0.1137], ["Ga", 0.1667, 0.8333, 0.1137], ["Ga", 0.0, 0.0, 0.1137], ["Ga", 0.1667, 0.3333, 0.1137], ["Ga", 0.3333, 0.6667, 0.1137], ["Ga", 0.3333, 0.1667, 0.1137], ["Ga", 0.5, 0.5, 0.1137], ["Ga", 0.6667, 0.8333, 0.1137], ["Ga", 0.5, 0.0, 0.1137], ["Ga", 0.6667, 0.3333, 0.1137], ["Ga", 0.8333, 0.6667, 0.1137], ["Ga", 0.8333, 0.1667, 0.1137], ["N", 0.1667, 0.6667, 0.1277], ["N", 0.3333, 1.0, 0.1277], ["N", 0.1667, 0.1667, 0.1277], ["N", 0.3333, 0.5, 0.1277], ["N", 0.5, 0.8333, 0.1277], ["N", 0.5, 0.3333, 0.1277], ["N", 0.6667, 0.6667, 0.1277], ["N", 0.8333, 1.0, 0.1277], ["N", 0.6667, 0.1667, 0.1277], ["N", 0.8333, 0.5, 0.1277], ["N", 0.0, 0.8333, 0.1277], ["N", 1.0, 0.3333, 0.1277], ["Ga", 0.1667, 0.6667, 0.1706], ["Ga", 0.3333, 1.0, 0.1706], ["Ga", 0.1667, 0.1667, 0.1706], ["Ga", 0.3333, 0.5, 0.1706], ["Ga", 0.5, 0.8333, 0.1706], ["Ga", 0.5, 0.3333, 0.1706], ["Ga", 0.6667, 0.6667, 0.1706], ["Ga", 0.8333, 1.0, 0.1706], ["Ga", 0.6667, 0.1667, 0.1706], ["Ga", 0.8333, 0.5, 0.1706], ["Ga", 0.0, 0.8333, 0.1706], ["Ga", 1.0, 0.3333, 0.1706], ["N", 0.0, 0.5, 0.1846], ["N", 0.1667, 0.8333, 0.1846], ["N", 0.0, 0.0, 0.1846], ["N", 0.1667, 0.3333, 0.1846], ["N", 0.3333, 0.6667, 0.1846], ["N", 0.3333, 0.1667, 0.1846], ["N", 0.5, 0.5, 0.1846], ["N", 0.6667, 0.8333, 0.1846], ["N", 0.5, 0.0, 0.1846], ["N", 0.6667, 0.3333, 0.1846], ["N", 0.8333, 0.6667, 0.1846], ["N", 0.8333, 0.1667, 0.1846], ["Ga", 0.0, 0.5, 0.2274], ["Ga", 0.1667, 0.8333, 0.2274], ["Ga", 0.0, 0.0, 0.2274], ["Ga", 0.1667, 0.3333, 0.2274], ["Ga", 0.3333, 0.6667, 0.2274], ["Ga", 0.3333, 0.1667, 0.2274], ["Ga", 0.5, 0.5, 0.2274], ["Ga", 0.6667, 0.8333, 0.2274], ["Ga", 0.5, 0.0, 0.2274], ["Ga", 0.6667, 0.3333, 0.2274], ["Ga", 0.8333, 0.6667, 0.2274], ["Ga", 0.8333, 0.1667, 0.2274], ["N", 0.1667, 0.6667, 0.2414], ["N", 0.3333, 1.0, 0.2414], ["N", 0.1667, 0.1667, 0.2414], ["N", 0.3333, 0.5, 0.2414], ["N", 0.5, 0.8333, 0.2414], ["N", 0.5, 0.3333, 0.2414], ["N", 0.6667, 0.6667, 0.2414], ["N", 0.8333, 1.0, 0.2414], ["N", 0.6667, 0.1667, 0.2414], ["N", 0.8333, 0.5, 0.2414], ["N", 0.0, 0.8333, 0.2414], ["N", 1.0, 0.3333, 0.2414], ["H", 0.3333, 1.0, 0.2638], ["H", 0.1667, 0.1667, 0.2638], ["H", 0.3333, 0.5, 0.2638], ["H", 0.5, 0.8333, 0.2638], ["H", 0.6667, 0.6667, 0.2638], ["H", 0.6667, 0.1667, 0.2638], ["H", 0.8333, 0.5, 0.2638], ["H", 0.0, 0.8333, 0.2638], ["H", 1.0, 0.3333, 0.2638], ["O", 0.4595, 0.6502, 0.9185], ["O", 0.9116, 0.149, 0.897], ["O", 0.6527, 0.9783, 0.9117], ["O", 0.3443, 0.83, 0.9182], ["O", 0.4943, 0.0388, 0.6559], ["O", 0.1183, 0.8066, 0.7531], ["O", 0.2084, 0.738, 0.8038], ["Al", 0.045, 0.6913, 0.6652], ["Al", 0.5651, 0.976, 0.8457], ["O", 0.5384, 0.7981, 0.7056], ["Al", 0.1076, 0.9308, 0.8794], ["O", 0.8241, 0.3422, 0.9084], ["Al", 0.623, 0.6542, 0.9361], ["O", 0.5275, 0.3233, 0.8626], ["O", 0.1172, 0.0904, 0.7603], ["O", 0.2854, 0.1429, 0.6546], ["Al", 0.1831, 0.1222, 0.7248], ["O", 0.5202, 0.9328, 0.8081], ["O", 0.2702, 0.088, 0.87], ["Al", 0.3594, 0.9852, 0.9404], ["Al", 0.1377, 0.59, 0.8268], ["Al", 0.8377, 0.6022, 0.8264], ["Al", 0.6643, 0.1704, 0.6718], ["Al", 0.8052, 0.977, 0.6658], ["O", 0.6703, 0.8162, 0.6529], ["In", 0.1996, 0.5008, 0.6838], ["O", 0.5225, 0.5706, 0.8596], ["In", 0.0704, 0.3693, 0.7644], ["O", 0.3896, 0.2915, 0.8058], ["O", 0.3876, 0.5111, 0.704], ["O", 0.5456, 0.4983, 0.6572], ["O", 0.2369, 0.7276, 0.7062], ["O", 0.736, 0.4817, 0.6977], ["O", 0.1905, 0.8485, 0.654], ["Al", 0.5455, 0.3093, 0.824], ["Al", 0.2734, 0.1448, 0.7806], ["Al", 0.9182, 0.851, 0.9375], ["Al", 0.6148, 0.495, 0.8766], ["Al", 0.2617, 0.7679, 0.8821], ["O", 0.1912, 0.0448, 0.8134], ["O", 0.7873, 0.5645, 0.8655], ["O", 0.8132, 0.6988, 0.9595], ["In", 0.3355, 0.952, 0.8088], ["O", 0.9561, 0.7548, 0.8022], ["O", 0.6396, 0.3059, 0.7499], ["Al", 0.9401, 0.7543, 0.7635], ["Al", 0.3264, 0.4982, 0.9434], ["O", 0.252, 0.3364, 0.8452], ["Al", 0.9262, 0.0201, 0.767], ["O", 0.6124, 0.7917, 0.9594], ["O", 0.2341, 0.3831, 0.913], ["O", 0.7679, 0.2201, 0.7041], ["O", 0.6587, 0.88, 0.7589], ["Al", 0.4785, 0.1656, 0.735], ["Al", 0.6055, 0.7152, 0.8357], ["Al", 0.3593, 0.0509, 0.6782], ["O", 0.8279, 0.5818, 0.753], ["O", 0.9635, 0.5386, 0.8355], ["O", 0.9719, 0.0106, 0.9582], ["O", 0.377, 0.0749, 0.7687], ["In", 0.3195, 0.4999, 0.8771], ["O", 0.9995, 0.527, 0.96], ["O", 0.4602, 0.1223, 0.9115], ["O", 0.4892, 0.6725, 0.8059], ["Al", 0.4594, 0.1187, 0.8716], ["O", 0.7624, 0.7242, 0.8293], ["Al", 0.664, 0.4619, 0.767], ["O", 0.1223, 0.6101, 0.9073], ["O", 0.6887, 0.4527, 0.8068], ["O", 0.4814, 0.4986, 0.9603], ["Al", 0.4116, 0.8281, 0.72], ["O", 0.8799, 0.6766, 0.6529], ["Al", 0.5263, 0.6616, 0.6803], ["O", 0.1897, 0.3427, 0.9639], ["O", 0.1164, 0.7823, 0.8697], ["Al", 0.1391, 0.1657, 0.6659], ["Al", 0.9137, 0.187, 0.713], ["Al", 0.9282, 0.8831, 0.8225], ["O", 0.872, 0.2286, 0.9587], ["O", 0.6014, 0.4951, 0.9144], ["O", 0.6907, 0.3474, 0.9607], ["O", 0.3578, 0.2476, 0.7349], ["O", 0.879, 0.8614, 0.747], ["O", 0.2525, 0.6289, 0.8578], ["Al", 0.5168, 0.8148, 0.7819], ["Al", 0.1824, 0.6958, 0.7664], ["O", 0.0647, 0.9157, 0.9158], ["In", 0.511, 0.306, 0.936], ["O", 0.3742, 0.6398, 0.6563], ["O", 0.7768, 0.1145, 0.6522], ["O", 0.7699, 0.7844, 0.9134], ["O", 0.2064, 0.9994, 0.704], ["Al", 0.1707, 0.6728, 0.9433], ["O", 0.9757, 0.9418, 0.8592], ["O", 0.4305, 0.9961, 0.7156], ["O", 0.3972, 0.9221, 0.8622], ["O", 0.6982, 0.7089, 0.7007], ["O", 0.6509, 0.1338, 0.8667], ["O", 0.1646, 0.327, 0.6532], ["O", 0.0384, 0.5324, 0.7572], ["O", 0.5013, 0.2204, 0.6933], ["O", 0.4912, 0.9664, 0.9601], ["Al", 0.2593, 0.1829, 0.8403], ["O", 0.9075, 0.0037, 0.8036], ["O", 0.1972, 0.8335, 0.9599], ["O", 0.9916, 0.7147, 0.7006], ["O", 0.1496, 0.4634, 0.8059], ["O", 0.3582, 0.1373, 0.9604], ["O", 0.9779, 0.0234, 0.652], ["O", 0.4804, 0.1332, 0.8299], ["Al", 0.5168, 0.8462, 0.9336], ["In", 0.8492, 0.423, 0.7266], ["Al", 0.1573, 0.8281, 0.7159], ["Al", 0.749, 0.1557, 0.8988], ["Al", 0.5945, 0.3831, 0.6748], ["In", 0.0391, 0.2083, 0.9342], ["O", 0.9219, 0.1681, 0.7519], ["O", 0.0942, 0.1768, 0.7022], ["Al", 0.399, 0.4312, 0.7366], ["In", 0.9489, 0.5444, 0.8819], ["O", 0.3664, 0.7649, 0.7576], ["O", 0.6453, 0.8737, 0.8526], ["In", 0.804, 0.9371, 0.8842], ["O", 0.5431, 0.5098, 0.7588], ["O", 0.2666, 0.3984, 0.7619], ["O", 0.8178, 0.0017, 0.7034], ["O", 0.0477, 0.5389, 0.6555], ["Al", 0.7086, 0.8423, 0.7254], ["Al", 0.8508, 0.3702, 0.9463], ["O", 0.6788, 0.3179, 0.6513], ["Al", 0.8156, 0.6586, 0.6903], ["O", 0.0296, 0.3782, 0.7122], ["O", 0.2874, 0.6252, 0.9613], ["In", 0.3388, 0.4597, 0.8052]]}, "definitions": "The barrier for holes is the channel's valence edge less the insulator's, and that for electrons is the insulator's conduction edge less the channel's. By our own rule, the glass's valence edge passes over one filled level for every 20 anions, which in oxides usually puts it 0.2 to 0.7 eV under the highest, and with nitrogen can put it further. Its conduction edge passes over up to as many empty levels that are spread over fewer than ten atoms.", "run_times": ["r²SCAN and HSE06 on the channel's crystal (4 atoms): 11 s on 16 vCPUs (Intel Xeon).", "melt, quench and vibrations of the glass with PET-MAD, 6 runs (125 atoms): 2,620 to 3,454 s each on 4 vCPUs (AMD EPYC).", "r²SCAN relaxation of the glass in the DFT code, 6 runs (125 atoms): 129 to 639 s each on 16 vCPUs (AMD EPYC, Intel Xeon).", "levels of the glass in the DFT code, once with HSE06 and twice with dielectric-dependent PBE0, 6 runs (125 atoms): 150 to 293 s each on 16 vCPUs (AMD EPYC, Intel Xeon).", "melt and quench of the insulator on the channel with PET-MAD, 10 runs (302 atoms): 813 to 5,511 s each on 16 vCPUs (AMD EPYC, Intel Xeon).", "r²SCAN relaxation of the stack in the DFT code, 10 runs (392 atoms): 219 to 1,304 s each on 16 vCPUs (AMD EPYC, Intel Xeon)."]}